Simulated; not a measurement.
{"formula": "Cu2GeTe2Se", "space_group": "Cmc2_1", "property": "relaxed structure and formation energy", "method": {"name": "r²SCAN+rVV10", "program": "dft"}, "notes": ["A learned potential took the relaxation's first steps, and DFT finished it. No distortion of lower symmetry was looked for, except any that an order of spins or orbitals brings, so the crystal may be unstable against one.", "The values with spin–orbit coupling rest on a further run, with no atom moved. All the others leave it out.", "The hull is built from a list of measured and predicted phases of these elements, in the same method. Most of those were relaxed by a learned potential and then loosely by DFT, which in a few left the potential's cell as it was.", "In our tests the cohesive energies of 22 transition metals missed by 0.4 eV per atom on average, and a compound carries its elements' errors in proportion.", "Our list of phases has no other structure of this formula, so none was compared.", "r²SCAN+rVV10 puts Cu's and Ag's filled d levels too high, so such a compound's gap is typically 0.6 to 1.1 eV too narrow, and can close."], "caution": "Some of these results are doubtful; see the notes after them.", "values": {"formation_energy_eV_per_atom": -0.125, "energy_above_hull_meV_per_atom": 48, "cohesive_energy_eV_per_atom": 3.46, "band_gap_eV": 0.0, "states_at_fermi_level_per_eV_per_atom": 0.06, "unenhanced_sommerfeld_coefficient_mJ_per_K2_per_mol_of_atoms": 0.14, "density_g_per_cm3": 6.0, "volume_Å3_per_atom": 24.63, "magnetic_order": "none", "formation_energy_with_spin_orbit_eV_per_atom": -0.121, "band_gap_with_spin_orbit_eV": 0.0, "states_at_fermi_level_with_spin_orbit_per_eV_per_atom": 0.08, "dimensions_of_bonding": 3, "is_polar": true, "nearest_neighbours_Å": {"Cu–Se": 2.38, "Ge–Se": 2.47, "Cu–Te": 2.54}, "neighbours": {"Cu": "1 Se at 2.38 Å and 3 Te (1 at 2.54 and 2 at 2.56 Å) [CuSeTe₃ tetrahedron, angles 105 to 114°]", "Ge": "2 Se at 2.47 and 2.55 Å and 2 Te at 2.58 Å [GeSe₂Te₂ tetrahedron]", "Te": "3 Cu (1 at 2.54 and 2 at 2.56 Å) and 1 Ge at 2.58 Å", "Se": "2 Cu at 2.38 Å and 2 Ge at 2.47 and 2.55 Å"}, "shortest_distances_of_other_pairs_Å": {"Cu–Cu": 3.91, "Cu–Ge": 3.93}, "lowest_mixture_of_other_formulas": [{"formula": "Cu3GeTe4", "space_group": "I-42m", "share_of_atoms": 0.571, "formation_energy_eV_per_atom": -0.117, "structure_is_by_analogy": true}, {"formula": "Cu5Ge2Se7", "space_group": "C2", "share_of_atoms": 0.333, "formation_energy_eV_per_atom": -0.299, "structure_is_by_analogy": true}, {"formula": "GeTe", "space_group": "R-3m", "share_of_atoms": 0.095, "formation_energy_eV_per_atom": -0.069, "structure_is_from": "Alexandria"}], "energy_above_that_mixture_meV_per_atom": 48}, "structure": {"cell": {"a": 12.38, "b": 7.05, "c": 6.774}, "sites": [["Cu", "8b", 0.1579, 0.1754, 0], ["Ge", "4a", 0, 0.3412, 0.4982], ["Te", "8b", 0.1693, 0.1661, 0.6251], ["Se", "4a", 0, 0.3291, 0.1227]], "relaxed_in": "r²SCAN+rVV10", "before_relaxation": {"source": "a calculated one from the Alexandria database", "space_group": "Cmc2_1", "cell": {"a": 12.58, "b": 7.161, "c": 6.886}, "sites": [["Cu", "8b", 0.1587, 0.1758, 0], ["Ge", "4a", 0, 0.34, 0.4977], ["Te", "8b", 0.1698, 0.1645, 0.626], ["Se", "4a", 0, 0.3284, 0.1205]]}}, "notes_on_the_results": {"notes": ["The states at the Fermi level are averaged over about 0.1 eV. Its bands overlap so little that this average may be what gives it most of them, so they and the Sommerfeld coefficient are only rough.", "Through its 3 Te and 1 Se, Cu shares corners with 7 Cu (Cu–Se/Te–Cu 110 to 111°) and 5 Ge. Through its 2 Te and 2 Se, Ge shares corners with 10 Cu and 2 Ge (Ge–Se–Ge 108°).", "The formation energy is relative to fcc Cu, diamond Ge, trigonal Te and trigonal Se.", "No lower state came from starting with parallel spins.", "Any gap is under 0.05 eV, as the valence and conduction bands touch or nearly do. They are at most 0.01 eV apart.", "With spin–orbit coupling it has no gap, as the valence and conduction bands overlap by at least 0.08 eV."], "on_the_method": {"known_error": "On compounds with a large volume per atom in our tests, it missed measured formation enthalpies by 0.06 eV per atom and volumes by 1.7% on average. Its competing phases and elements may have used any of our builds. Put on one zero, their energies agreed within 0.13 meV per atom in nine of ten, but about one magnetic run in fifty ended in another state."}}, "run_times": {"relaxation_and_ground_state": ["The learned potential PET-MAD, first guess at the structure, which DFT may not use (12 atoms): 10 s on 4 vCPUs (Intel Xeon).", "r²SCAN+rVV10 single point, 2 runs (12 atoms): 17 s (36 k-points, spin-polarised) and 18 s (120 k-points, light settings) on 4 vCPUs (AMD EPYC).", "r²SCAN+rVV10 single point, 3 runs (12 atoms): from 13 s (120 k-points, spin-polarised, light settings) to 17 s (300 k-points) on 16 vCPUs (AMD EPYC), summing to 44 s.", "r²SCAN+rVV10 relaxation (12 atoms, 128 k-points, 6 steps): 16 s on 16 vCPUs (AMD EPYC).", "r²SCAN+rVV10 single point with band energies, 4 runs (12 atoms, 144 k-points): from 14 s (bands at 15 k-points) to 48 s (bands at 432 k-points) on 16 vCPUs (AMD EPYC), summing to 1.8 min.", "r²SCAN+rVV10 single point with density of states (12 atoms, 64 k-points, 512-point k-mesh for the density of states): 25 s on 16 vCPUs (AMD EPYC).", "r²SCAN+rVV10+SOC single point with density of states (12 atoms, 64 k-points, 512-point k-mesh for the density of states): 4.2 min on 16 vCPUs (AMD EPYC).", "r²SCAN+rVV10+SOC single point with band energies (12 atoms, 64 k-points, bands at 13 k-points): 29 s on 16 vCPUs (AMD EPYC).", "Together these used 2.2 vCPU-hours."]}}